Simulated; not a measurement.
{"formula": "Hf3CuZn8", "space_group": "R3m", "property": "relaxed structure and formation energy", "method": {"name": "r²SCAN", "program": "dft", "known_error": "On alloys and other crystals with few anions or none in our tests, it missed measured formation enthalpies by 0.05 eV per atom and volumes by 1.5% on average. Its competing phases and elements may have used any of our builds. Put on one zero, their energies agreed within 0.13 meV per atom in nine of ten, but about one magnetic run in fifty ended in another state."}, "notes": ["A learned potential took the relaxation's first steps, and DFT finished it. No distortion of lower symmetry was looked for, except any that an order of spins or orbitals brings, so the crystal may be unstable against one.", "The values with spin–orbit coupling rest on a further run, with no atom moved and the spins started along c. All the others leave it out.", "The hull is built from a list of measured and predicted phases of these elements, in the same method. Most of those were relaxed by a learned potential and then loosely by DFT, which in a few left the potential's cell as it was.", "In our tests the cohesive energies of 22 transition metals missed by 0.4 eV per atom on average, and a compound carries its elements' errors in proportion.", "The states at the Fermi level are averaged over about 0.1 eV.", "A label such as Hf1 counts that element's sites, in the structure's order.", "The formation energy is relative to hcp Hf, fcc Cu and hcp Zn.", "Our list of phases has no other structure of this formula, so none was compared.", "r²SCAN can give a metal moments that are too large, or that the real one lacks, and can choose the wrong order."], "values": {"formation_energy_eV_per_atom": -0.171, "energy_above_hull_meV_per_atom": 78, "cohesive_energy_eV_per_atom": 3.07, "band_gap_eV": 0.0, "states_at_fermi_level_per_eV_per_atom": 0.38, "unenhanced_sommerfeld_coefficient_mJ_per_K2_per_mol_of_atoms": 0.89, "density_g_per_cm3": 10.03, "volume_Å3_per_atom": 15.48, "magnetic_order": "ferromagnetic", "kind_of_order_is_decided_in_this_method": true, "net_moment_μB_per_formula_unit": 1.78, "formation_energy_with_spin_orbit_eV_per_atom": -0.17, "band_gap_with_spin_orbit_eV": 0.0, "states_at_fermi_level_with_spin_orbit_per_eV_per_atom": 0.38, "dimensions_of_bonding": 3, "is_polar": true, "nearest_neighbours_Å": {"Zn–Zn": 2.53, "Hf–Zn": 2.93, "Cu–Zn": 2.94}, "neighbours": {"Hf1": "12 Zn (3 at 2.93, 3 at 2.97 and 6 at 2.99 Å), 3 Cu at 3.09 Å and 1 Hf at 3.16 Å", "Hf2": "12 Zn (3 at 2.98, 6 at 2.99 and 3 at 3.00 Å) and 4 Hf (3 at 3.14 and 1 at 3.16 Å)", "Hf3": "12 Zn (6 at 2.95, 3 at 2.99 and 3 at 3.06 Å), 1 Cu at 3.08 Å and 3 Hf at 3.14 Å", "Cu": "12 Zn (3 at 2.94, 3 at 2.97 and 6 at 2.99 Å) and 4 Hf (1 at 3.08 and 3 at 3.09 Å)", "Zn1": "6 Zn (3 at 2.53 and 3 at 2.54 Å), 3 Hf at 2.97 Å and 3 Cu at 2.97 Å [icosahedron]", "Zn2": "6 Zn (3 at 2.55 and 3 at 2.56 Å) and 6 Hf (3 at 2.98 and 3 at 2.99 Å) [icosahedron]", "Zn3": "6 Zn (3 at 2.53, 2 at 2.55 and 1 at 2.56 Å), 1 Cu at 2.94 Å and 5 Hf (4 at 2.99 and 1 at 3.06 Å) [icosahedron]", "Zn4": "6 Zn (2 at 2.53, 1 at 2.54 and 3 at 2.55 Å), 4 Hf (1 at 2.93, 2 at 2.95 and 1 at 3.00 Å) and 2 Cu at 2.99 Å [icosahedron]"}, "lowest_mixture_of_other_formulas": [{"formula": "Hf6Cu7Zn16", "space_group": "Fm-3m", "share_of_atoms": 0.345, "formation_energy_eV_per_atom": -0.238, "structure_is_from": "the Materials Project"}, {"formula": "HfZn2", "space_group": "Fd-3m", "share_of_atoms": 0.341, "formation_energy_eV_per_atom": -0.288, "structure_is_from": "the Materials Project"}, {"formula": "Hf6Zn23", "space_group": "Fm-3m", "share_of_atoms": 0.314, "formation_energy_eV_per_atom": -0.219, "structure_is_from": "Alexandria"}], "energy_above_that_mixture_meV_per_atom": 78}, "structure": {"cell": {"a": 5.079, "c": 24.938}, "sites": [["Hf", "3a", 0, 0, 0], ["Hf", "3a", 0, 0, 0.1266], ["Hf", "3a", 0, 0, 0.5047], ["Cu", "3a", 0, 0, 0.628], ["Zn", "3a", 0, 0, 0.3144], ["Zn", "3a", 0, 0, 0.8142], ["Zn", "9b", 0.1662, 0.8338, 0.397], ["Zn", "9b", 0.1662, 0.8338, 0.8981]], "relaxed_in": "r²SCAN", "before_relaxation": {"source": "a calculated one from the Alexandria database", "space_group": "R3m", "cell": {"a": 5.145, "c": 25.121}, "sites": [["Hf", "3a", 0, 0, 0], ["Hf", "3a", 0, 0, 0.1262], ["Hf", "3a", 0, 0, 0.5051], ["Cu", "3a", 0, 0, 0.6271], ["Zn", "3a", 0, 0, 0.3143], ["Zn", "3a", 0, 0, 0.8141], ["Zn", "9b", 0.1659, 0.8341, 0.3974], ["Zn", "9b", 0.1663, 0.8337, 0.8976]]}}, "run_times": {"relaxation_and_ground_state": ["The learned potential PET-MAD, first guess at the structure, which DFT may not use (12 atoms): 18 s on 4 vCPUs (Intel Xeon).", "r²SCAN single point, 3 runs (12 atoms): from 20 s (49 k-points, spin-polarised) to 44 s (256 k-points, spin-polarised, light settings) on 4 vCPUs (Intel Xeon), summing to 87 s.", "r²SCAN single point, 11 runs (spin-polarised): from 16 s (24 atoms, 128 k-points, light settings) to 5.0 min (48 atoms, 64 k-points, light settings) on 16 vCPUs, summing to 17 min.", "r²SCAN relaxation (12 atoms, 242 k-points, spin-polarised, 5 steps): 33 s on 16 vCPUs (Intel Xeon).", "r²SCAN single point (12 atoms, 256 k-points, spin-polarised, light settings): 2.9 min on 4 vCPUs (Intel Xeon).", "r²SCAN single point with band energies (12 atoms, 512 k-points, bands at 150 k-points, spin-polarised): 67 s on 16 vCPUs (Intel Xeon).", "r²SCAN single point with density of states (12 atoms, 108 k-points, 864-point k-mesh for the density of states, spin-polarised): 38 s on 16 vCPUs (Intel Xeon).", "r²SCAN+SOC single point with density of states (12 atoms, 108 k-points, 864-point k-mesh for the density of states): 2.3 min on 16 vCPUs (Intel Xeon).", "Together these used 6.1 vCPU-hours."]}}